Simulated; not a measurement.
{"formula": "MgTe", "space_group": "P6_3/mmc", "property": "point defect", "of": {"defect": "O on Te's site"}, "method": {"name": "r²SCAN+rVV10 supercell at one k-point, searched from several starting structures in PBEsol, corrected for its size, and set against HSE06's band edges", "program": "VASP 6.6.1, with our DFT code for the band edges and the permittivity, and pydefect 0.10.1 for the correction", "known_error": "This sort of defect wasn't checked systematically, but donors' levels deeper than 0.1 eV were 0.4 eV from measured ones on average, and anion vacancies' 0.6 eV, and localised holes were up to 0.8 eV too deep; formation energies were 0.5 eV off for Schottky and Frenkel pairs, nearly all in halides, and a like calculation of neutral oxygen vacancies was 0.8 eV off."}, "notes": ["Charges from +2 to −2 were calculated, in a supercell of 48 atoms whose images lie 10.8 Å apart. There, at one mean-value k-point, away from Γ, VASP relaxed 17 defect structures with PBEsol, and then, with r²SCAN+rVV10, the best at each charge that the defect held. A relaxation stops, often at its first step in the second functional, once it is predicted to gain under 4 meV more in the first or 8 meV in the second, and that gain is counted. One that runs out of steps may have up to 50 meV left. The size correction (after Kumagai and Oba) uses a static permittivity of 16.5 to 19.9 by axis.", "O₂ is taken as no richer than at 1000 K and 1 bar, and all else is at 0 K.", "The remaining notes are on the crystal's structure and ground state.", "The gap in r²SCAN+rVV10 is typically 20 to 30% too narrow, by our tests.", "With spin–orbit coupling a gap in r²SCAN+rVV10 is usually too narrow, so it needn't be nearer the real one than the gap without."], "caution": "Some of these results are doubtful; see the notes after them.", "values": {"host_band_gap_eV": 1.51, "stable_charges": [1, 0], "transition_levels": [{"charges": "+1/0", "above_valence_band_eV": 0.13, "below_conduction_band_eV": 1.38}], "formation_energy_with_fermi_level_at_valence_band_top_eV": {"+1": 2.03, "0": 2.17, "-1": 4.16, "-2": 6.17}, "formation_energy_with_fermi_level_in_mid_gap_eV": 2.17, "growth_for_these_energies": {"favours_the_defect": "most", "chemical_potentials_from_elements_at_0_K_eV": {"O": -4.17, "Te": -0.13}, "in_equilibrium_with": ["solid MgO from the Materials Project"]}, "unpaired_electrons": {"+1": 1, "0": 0}}, "structure": {"cell": {"a": 4.191, "c": 6.839}, "sites": [["Mg", "2a", 0, 0, 0], ["Te", "2c", "1/3", "2/3", 0.25]], "relaxed_in": "r²SCAN+rVV10", "starting_structure": "a calculated one from the Open Quantum Materials Database"}, "ground_state": {"method": "r²SCAN+rVV10", "program": "our DFT code", "energy_above_hull_meV_per_atom": 23, "magnetic_order": "none"}, "notes_on_the_results": {"notes": ["Aligned by the mean electrostatic potential, HSE06's valence-band top lies 0.25 eV below r²SCAN+rVV10's, and its conduction-band bottom 0.09 eV below r²SCAN+rVV10's, whose gap is 1.34 eV with the supercell's settings. These values leave out spin–orbit coupling, which narrows the ground state's gap by 0.25 eV. Unless it is said below, a deep level stays put while those edges move, so its depth changes by that edge's shift.", "At the level (+1/0) the hole is localised on a single Te (one with 4 Mg neighbours), though it is at the point of spreading. Its energy is taken from the orbital that it empties, in the distorted cell with that orbital filled, since r²SCAN would spread it out, and moves with the valence-band top from r²SCAN to HSE06. In our tests holes that spread this far over their neighbours came out 0.2 to 0.3 eV too deep in a cell of the usual size. No negative state was found to be stable in the gap (though the crossing (0/−1) lies only 0.48 eV inside the conduction band).", "At a charge of 0, it has 4 Mg at 2.04 to 2.10 Å, where Te had 6 Mg at 2.96 Å (of which 2 Mg are now 3.85 to 3.87 Å away), and lies 0.7 Å off the site, and 3 Mg atoms have moved 0.8 to 1.0 Å towards the defect's site. At a charge of +1 the defect has the localised hole. 46% of its orbital is on one Te, with 16% in all on two more Te nearby. The first Te's 4 bonds to Mg, of 2.84 Å, lengthen by between 0.05 and 0.12 Å.", "These further numbers aren't settled. The distortion that traps the hole costs 0.25 eV, so that its light would peak at 1.13 eV.", "With the Fermi level at the valence-band top, the formation energy is 3.10 eV at a charge of +2. By these runs that charge is never stable, and in a larger cell the defect may not keep it.", "At a charge of +1 the hole is no deeper than so loose a carrier can come out too deep, so it may not be localised at all. An electron that might trap itself beside it wasn't sought. Only the nearest neighbours are listed, so longer bonds may be left out.", "The remaining notes are on the crystal's structure and ground state.", "The crystal lies 23 meV per atom above another structure of this formula, a measured one (COD 1538744) in space group P6_3mc."]}, "run_times": {"this_property": ["Our DFT code, r²SCAN single point, 2 runs (4 atoms): 4 s (144 k-points) and 6 s (486 k-points) on 4 vCPUs (AMD EPYC).", "Our DFT code, r²SCAN single point with band energies, 3 runs (4 atoms): from 3 s (144 k-points, bands at 21 k-points) to 7 s (144 k-points, bands at 65 k-points) on 4 vCPUs (AMD EPYC), summing to 15 s.", "Our DFT code, HSE06 single point with band energies (4 atoms, 196 k-points, bands at 2 k-points): 23 s on 16 vCPUs (AMD EPYC).", "Our DFT code, r²SCAN DFPT Γ-point phonons, permittivity and Born charges with their ground state (4 atoms, 196 k-points, 600-point k-mesh for the density and further k-points of its own for the field's response): 49 s on 4 vCPUs (AMD EPYC).", "pydefect, finite-size charge corrections, 22 runs: 2 to 4 s each on 4 vCPUs, summing to 50 s.", "Its runs, timed or not, include those on the perfect crystal, and any on an element, but not those behind its hull of competing phases."]}}